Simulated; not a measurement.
{"formula": "La4TeSeS2", "space_group": "P2/m", "property": "optical response and colour of a metal", "method": {"name": "r²SCAN+rVV10", "program": "dft", "known_error": "In our tests on 21 metals, its reflectance near 633 nm missed the measured one by 4 percentage points in the median, but by 19 to 28 in copper, TiN and AuAl₂, and in an earlier test by 38 in VN."}, "notes": ["The spectrum is that of independent particles, without local fields or spin–orbit coupling. The free electrons' damping isn't calculated, but taken as 0.1 eV. The transitions between bands are smeared by 0.1 eV, and their lifetimes, which would smooth peaks and dips, are left out.", "A reflectance is a flat surface's at normal incidence, and the colour is that of its mirror reflection in daylight. They and ε are means over polarisations. The film is free-standing and has that mean ε, and the sunlight is AM1.5G. The sphere is far smaller than the wavelength, and a value for a range is a mean over photon energy. The dip is the lowest clear local minimum from 390 to 750 nm, and its place is only rough.", "r²SCAN+rVV10 misplaces the f levels of La, so the transitions from or to them are unreliable.", "The lowest plasmon is taken as the first energy at which ε₁ rises through zero with an ε₂ under 2, or under 5 if that zero is sharp. The strongest peak of energy loss can lie far higher. Over 8 eV ε₁ often grazes zero, so the plasmon can be many eV wide, and another zero could have counted. Its energy hasn't been tested against measurement."], "values": {"unscreened_plasma_energy_of_free_electrons_eV": 2.67, "least_unscreened_plasma_energy_over_polarisations_eV": 1.65, "polarisation_of_plasmon_and_onset": "in the direction in which the crystal conducts best", "lowest_plasmon_eV": 11.29, "interband_onset_eV": null, "reflectance_percent": {"450 nm": 16, "550 nm": 17, "633 nm": 46, "650 nm": 52}, "permittivity_at_633_nm": {"ε1": -2.1, "ε2": 2.7}, "dip_in_reflectance": {"wavelength_nm": 480, "reflectance_percent": 15}, "interband_ε2": {"0.5 eV": 82, "0.75 eV": 40, "1 eV": 30, "1.25 eV": 12, "1.5 eV": 5.8, "2 eV": 2.5, "3 eV": 3.3, "5 eV": 7.1}, "plasmonic_quality_−ε1/ε2_at_633_nm": 0.76, "colour_CIELAB": {"L*": 54, "a*": 25, "b*": 13, "C*": 28}, "sunlight_absorbed_by_an_opaque_piece_percent": 48, "daylight_through_a_10_nm_film_percent": 75, "width_of_hyperbolic_range_eV": 0.08, "absorption_of_a_small_sphere_in_water_um2_per_um3": {"400 to 700 nm": 29, "700 to 1350 nm": 13}, "mean_interband_ε2_from_800_to_2500_nm": 29}, "structure": {"cell": {"a": 7.414, "b": 4.263, "c": 7.512, "beta": 109.06}, "sites": [["La", "2m", 0.2513, 0, 0.7241], ["La", "2n", 0.2705, 0.5, 0.2831], ["Te", "1a", 0, 0, 0], ["Se", "1e", 0.5, 0.5, 0], ["S", "1f", 0, 0.5, 0.5], ["S", "1g", 0.5, 0, 0.5]], "relaxed_in": "r²SCAN+rVV10", "starting_structure": "a calculated one from the Alexandria database"}, "ground_state": {"method": "r²SCAN+rVV10", "program": "dft", "energy_above_hull_meV_per_atom": 14, "magnetic_order": "none"}, "notes_on_the_results": {"notes": ["The free electrons' plasma energy is 2.67 eV (3.1 along b, 3.0 at 3° from a and 1.7 nearly perpendicular to the ab plane). The plasmon is given for light polarised in the direction in which the crystal conducts best. That polarisation's ε₁ first rises through zero at 0.32 eV, but with an ε₂ of 133 that is too damped to count as a plasmon. The lowest zero that is sharp, or has little loss, is the plasmon at 11.29 eV.", "Up to 8 eV, the mean ε₂ of the transitions between bands has a local peak of 8.0 at 6.1 eV. For light polarised in the direction in which the crystal conducts best, the ε₂ of the transitions between bands is already over 1 at 0.3 eV, the lowest energy that is looked at, so no onset is given. A clear window, in which it stays under 1 just above the plasmon, is looked for only where the plasmon lies under 5 eV.", "At 633 nm, depending on the polarisation, the reflectance runs from 45 to 47%, a contrast of 2 points.", "Between 0.5 and 5 eV, a small sphere of it in water absorbs with its most prominent peak at 1.88 eV, where its cross-section for each volume is 67 μm² per μm³ and ε is −2.9 + 2.4i for the polarisation that absorbs most. The sphere's plasmon needs ε₁ near −3.5 and a small ε₂.", "From 0.63 eV to 0.71 eV the crystal is hyperbolic: ε₁ is negative for one polarisation and positive for another, and in both larger in size than ε₂. The loss matters least at 0.68 eV, where ε is −57 + 47i along b and 40 + 34i perpendicular to the ab plane. Its lower end is set by the negative ε₁, and just beyond it ε is −66 + 67i along b. Its upper end is set by the positive ε₁, and just beyond it ε is 40 + 42i perpendicular to the ab plane."]}, "run_times": {"this_property": ["r²SCAN+rVV10 single point with independent-particle optics (8 atoms, 250 k-points, 155 bands, k·p interpolation between the k-points): 46 s on 16 vCPUs (AMD EPYC)."]}}